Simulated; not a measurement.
{"formula": "LaAgAu", "space_group": "Pmma", "property": "electric field gradients and quadrupole couplings", "method": {"name": "r²SCAN", "program": "dft", "known_error": "These runs use's own PAW data, which differ from the ground state's."}, "notes": ["The gradients are for atoms at rest. Vzz is the tensor's principal value of largest size. A coupling is the size of eQVzz/h, for the isotope's tabulated quadrupole moment Q (Stone, IAEA, INDC(NDS)-0833, 2021).", "Spin–orbit coupling is left out, which can move the gradients at and beside Au. In our tests it moved some heavy elements' by next to nothing, and Bi's in Bi₂Se₃ by over half."], "caution": "Some of these results are doubtful; see the notes after them.", "structure": {"cell": {"a": 4.743, "b": 3.726, "c": 8.347}, "sites": [["La", "2e", 0.25, 0, 0.2316], ["Ag", "2f", 0.25, 0.5, 0.579], ["Au", "2f", 0.25, 0.5, 0.9092]], "relaxed_in": "r²SCAN", "starting_structure": "a calculated one from the Open Quantum Materials Database"}, "values": {"sites": {"La": {"Vzz_1e21_V_per_m2": 4.13, "asymmetry": 0.45, "isotope": "139La", "quadrupole_coupling_size_MHz": 20.6, "highest_NQR_line_MHz": 4.32}, "Ag": {"Vzz_1e21_V_per_m2": 11.2, "asymmetry": 0.36}, "Au": {"Vzz_1e21_V_per_m2": 33.7, "asymmetry": 0.04, "Vzz_axis": "along b", "isotope": "197Au", "quadrupole_coupling_size_MHz": 445, "highest_NQR_line_MHz": 223}}}, "ground_state": {"method": "r²SCAN", "program": "dft", "energy_above_hull_meV_per_atom": 20, "magnetic_order": "none"}, "notes_on_the_results": {"notes": ["By Löwdin's projections in the DFT code, Au's d orbitals hold 9.63 electrons, and dxy + dx²−y² − (dxz + dyz)/2 − dz² is −0.02, with z along the axis of Vzz. These counts move charge from anions to cations, so they compare only between sites with like neighbours, and to about 0.03 electron. A positive imbalance makes Vzz more positive, but uneven p orbitals, which aren't counted, often outweigh it.", "The gradient at Au is less sure than the known error says. Those of linear gold(I) were 11 to 38% too small, and those of square-planar gold(III) up to 1.9 mm/s off, most of all where the measured one is near zero.", "At La and Ag, a coarser mesh of k-points may change the gradient by up to a quarter, or by 0.04 × 10²¹ V/m² where it is small.", "The remaining notes are on the crystal's structure and ground state.", "The crystal lies 20 meV per atom above another structure of this formula, one from our own calculations in space group P-62m."]}, "run_times": {"this_property": ["r²SCAN single point with electric field gradients (6 atoms, 2,688 k-points): 2.8 min on 4 vCPUs (Intel Xeon).", "r²SCAN single point with electric field gradients on a coarser k-mesh as a check (6 atoms, 1,300 k-points): 30 s on 4 vCPUs (Intel Xeon).", "r²SCAN single point (6 atoms, 630 k-points): 34 s on 4 vCPUs (AMD EPYC).", "Together these used 15 vCPU-minutes."]}}